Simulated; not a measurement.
{"formula": "Ba3CdTa2O9", "space_group": "P-3m1", "property": "band gap under pressure", "method": {"name": "r²SCAN, from cells of slightly less and more volume with the shape and atoms relaxed, at 0 K", "program": "dft", "known_error": "In our tests of r²SCAN on nine mostly stiff crystals without moments, the gap's dE/d ln V was on average 1.0 eV from the measured one and its dE/dP 7 meV per GPa, though a soft crystal's error per GPa can be many times that."}, "notes": ["The slopes leave out spin–orbit coupling, which can change them.", "The remaining notes are on the crystal's structure and ground state.", "In a wide-gap oxide of Ti, V, Nb, Ta, Mo or W, the gap in r²SCAN is typically 0 to 15% below the measured edge of absorption, by our tests.", "With spin–orbit coupling a gap in r²SCAN is usually too narrow, so it needn't be nearer the real one than the gap without."], "caution": "Some of these results are doubtful; see the notes after them.", "values": {"gap_slope_with_pressure_meV_per_GPa": null, "gap_slope_with_log_volume_eV": null, "least_direct_gap_slope_with_log_volume_eV": null, "hydrostatic_bulk_modulus_GPa": 146}, "structure": {"cell": {"a": 5.885, "c": 7.273}, "sites": [["Ba", "1a", 0, 0, 0], ["Ba", "2d", "1/3", "2/3", 0.3369], ["Cd", "1b", 0, 0, 0.5], ["Ta", "2d", "1/3", "2/3", 0.832], ["O", "3e", 0.5, 0, 0], ["O", "6i", 0.1767, 0.8233, 0.6864]], "relaxed_in": "r²SCAN", "starting_structure": "a calculated one from the Materials Project"}, "ground_state": {"method": "r²SCAN", "program": "dft", "energy_above_hull_meV_per_atom": 0, "band_gap_eV": 4.1, "band_gap_with_spin_orbit_eV": 3.96, "magnetic_order": "none"}, "notes_on_the_results": {"notes": ["With 2% less and more volume (steps of 0.02 in ln V), and the shape and atoms relaxed, the pressure changes by +3.08 and −2.77 GPa, which is a bulk modulus of 146 GPa. Each 1% of volume changes a by 0.33% and c by 0.34%.", "The r²SCAN gap changes by −29 meV when squeezed and by −30 meV when stretched. Those make no single slope. The squeezed side alone gives a dE/d ln V of 1.46 eV and the stretched side −1.48, and neither counts as a result.", "The least direct gap changes by −19 meV when squeezed and by −47 meV when stretched. Those make no single slope. The squeezed side alone gives a dE/d ln V of 0.94 eV and the stretched side −2.33, and neither counts as a result."]}, "run_times": {"this_property": ["r²SCAN relaxation in a fixed cell, 5 runs (15 atoms, 240 k-points): from 8 s (1 step) to 15 s (6 steps) on 16 vCPUs (AMD EPYC), summing to 57 s.", "r²SCAN single point with band energies, 3 runs (15 atoms, 4×4×4 k-mesh, bands at 37 k-points): 17 s each on 4 vCPUs (AMD EPYC), summing to 51 s.", "Together these used 19 vCPU-minutes."]}}